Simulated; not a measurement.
{"material": "amorphous Hf₀.₉Al₀.₁O₁.₉₅ on 4H-SiC", "family": "amorphous insulators on GaN and silicon carbide", "design": {"channel": "4H-SiC", "host": "Hf", "guest": "Al", "share": 0.1, "nitrogen": 0}, "what": "one cell of amorphous Hf₀.₉Al₀.₁O₁.₉₅", "formula": "Al4Hf31O68", "method": "Quenched from the melt with the learned potential PET-MAD, which also gave the vibrations, and relaxed with its cell in r²SCAN (our DFT code). The gap with vibrations is from one snapshot, so its difference from the gap at rest is noisy. A gap is at Γ. It passes over one filled level for every 20 anions, and up to as many empty ones that are spread over fewer than ten atoms. The optical permittivity is from r²SCAN in VASP.", "check_against_measurements": {"summary": "Barriers for holes were compared with 18 photoemission values from three groups, mostly of simple oxides on GaN. A change of insulator within one group's values was 0.63 eV off, against 1.03 eV for predicting no change, but among the metal oxides alone it was hardly better than predicting no change. Barriers for electrons failed the same check (1.6 eV off, no better than no change), and oxynitrides, the interface's own dipole and the other properties are unchecked.", "properties": {"barrier for holes": {"bar": "missed, with an error in a change of 0.63 eV, where 0.5 was allowed and predicting no change gives 1.03", "least_change_taken_as_resolved": "0.65 eV"}}, "failed": {"barrier for electrons": "an error in a change of 1.63 eV, against a bar of 0.50 and 1.60 for predicting no change"}}, "known_limit": "Against 12 measured cases on GaN and SiC, ten of this method's conduction edges were within about 0.8 eV, as often high as low. MgO's was about 3 eV too low, and that of an oxide of Al and Ti 1.5 eV too high. So a change in the barrier for electrons between insulators was no better than predicting none.", "caveats": ["By our own rule, a cell is partly crystallised if its cations' strongest Bragg peak is over half a perfect crystal's. Glassy ones have 0.15 to 0.4 of it, and some lie between.", "The hybrid's gaps of these glasses can miss those of real films by about 2 eV either way. Silica's is 9.9 eV against a measured 8.9 (Afanas'ev and Stesmans, 2000), and MgO's barriers on GaN are 2.3 eV for holes and 0.1 for electrons, against a measured 1.2 and 2.8 (Supardan and colleagues, 2019)."], "quench_ps": 13.8, "partly_crystallised": false, "density_g_cm3": 7.915, "optical_permittivity_zz": 3.779, "gap_ev": {"r2scan": 4.652, "hse06": 5.725, "dielectric_dependent_pbe0": 6.618, "dielectric_dependent_pbe0_with_vibrations": 5.947}, "cations": {"Al": {"anions_around": 4.25, "median_bond_angstrom": 1.786}, "Hf": {"anions_around": 6.194, "median_bond_angstrom": 2.095}}, "largest_force_left_ev_angstrom": 0.064, "structure_from_learned_potential": {"lattice_angstrom": [[11.224, 0.0, 0.0], [0.0, 11.224, 0.0], [0.0, 0.0, 11.224]], "sites_fractional": [["O", 0.2688, 0.4002, 0.9009], ["O", 0.7388, 0.2907, 0.972], ["O", 0.0876, 0.5053, 0.735], ["Hf", 0.8318, 0.3313, 0.8053], ["O", 0.6842, 0.0839, 0.5893], ["O", 0.3375, 0.892, 0.3823], ["Hf", 0.9201, 0.9729, 0.0434], ["O", 0.5476, 0.5916, 0.6442], ["O", 0.6887, 0.5791, 0.9982], ["Hf", 0.8946, 0.6588, 0.4109], ["O", 0.723, 0.461, 0.7514], ["O", 0.1309, 0.458, 0.3269], ["O", 0.725, 0.081, 0.1046], ["Al", 0.5737, 0.1901, 0.5737], ["O", 0.4378, 0.4891, 0.4243], ["Hf", 0.9589, 0.1324, 0.3609], ["O", 0.9999, 0.6693, 0.5497], ["Hf", 0.821, 0.0134, 0.7135], ["O", 0.1283, 0.739, 0.8434], ["Hf", 0.6276, 0.0989, 0.2587], ["Hf", 0.0897, 0.8889, 0.2654], ["O", 0.2433, 0.3973, 0.5877], ["Hf", 0.64, 0.4029, 0.0842], ["O", 0.1673, 0.7354, 0.3003], ["O", 0.1003, 0.0191, 0.4023], ["Hf", 0.9156, 0.2848, 0.0702], ["O", 0.086, 0.2824, 0.0069], ["O", 0.07, 0.5512, 0.0477], ["O", 0.8955, 0.4751, 0.4336], ["O", 0.518, 0.2122, 0.9674], ["Hf", 0.1451, 0.5844, 0.2146], ["O", 0.6032, 0.2776, 0.2145], ["Hf", 0.7298, 0.7739, 0.9558], ["O", 0.5408, 0.507, 0.2012], ["Hf", 0.4603, 0.8202, 0.8853], ["O", 0.5095, 0.7479, 0.4757], ["O", 0.3072, 0.9163, 0.8607], ["Hf", 0.4076, 0.3042, 0.8614], ["Al", 0.7605, 0.0053, 0.4762], ["O", 0.2246, 0.9425, 0.159], ["Al", 0.9992, 0.3875, 0.3561], ["Hf", 0.6227, 0.7565, 0.6163], ["Hf", 0.3899, 0.0411, 0.7528], ["Hf", 0.1022, 0.014, 0.5853], ["O", 0.032, 0.2703, 0.4599], ["Hf", 0.0802, 0.3382, 0.6238], ["O", 0.4927, 0.0118, 0.1931], ["O", 0.7938, 0.8513, 0.1128], ["Hf", 0.5744, 0.5471, 0.821], ["Hf", 0.3821, 0.8814, 0.2134], ["Hf", 0.8878, 0.5738, 0.0689], ["Hf", 0.3385, 0.8362, 0.5452], ["O", 0.2968, 0.5506, 0.13], ["O", 0.5324, 0.1787, 0.4162], ["O", 0.2904, 0.6584, 0.6079], ["O", 0.953, 0.6107, 0.2365], ["O", 0.8839, 0.6964, 0.944], ["O", 0.881, 0.353, 0.6304], ["O", 0.6352, 0.7351, 0.802], ["O", 0.9126, 0.4302, 0.9438], ["O", 0.7905, 0.9411, 0.8861], ["O", 0.5065, 0.444, 0.965], ["O", 0.478, 0.188, 0.7006], ["O", 0.9671, 0.035, 0.2042], ["O", 0.4564, 0.4245, 0.7402], ["O", 0.0343, 0.8302, 0.0963], ["Hf", 0.098, 0.1469, 0.861], ["O", 0.8088, 0.4261, 0.1452], ["O", 0.688, 0.9386, 0.3489], ["O", 0.7272, 0.6976, 0.3057], ["O", 0.6149, 0.3397, 0.548], ["O", 0.9171, 0.1394, 0.9644], ["O", 0.0173, 0.2997, 0.7967], ["O", 0.961, 0.2782, 0.2459], ["O", 0.7553, 0.1655, 0.787], ["O", 0.1563, 0.8436, 0.5973], ["O", 0.3402, 0.7806, 0.0436], ["O", 0.0877, 0.9965, 0.9571], ["O", 0.9131, 0.0386, 0.5325], ["O", 0.7826, 0.1336, 0.3687], ["O", 0.2994, 0.0088, 0.6028], ["Hf", 0.7527, 0.4596, 0.5576], ["Hf", 0.1035, 0.4419, 0.908], ["O", 0.9968, 0.0218, 0.7441], ["O", 0.7561, 0.8811, 0.6014], ["O", 0.5413, 0.992, 0.8615], ["O", 0.1374, 0.1735, 0.6645], ["Hf", 0.6587, 0.1142, 0.9414], ["O", 0.4655, 0.7187, 0.2311], ["Hf", 0.1201, 0.6768, 0.6772], ["Hf", 0.5674, 0.6305, 0.3466], ["Hf", 0.549, 0.3571, 0.3699], ["Al", 0.7776, 0.8394, 0.2663], ["O", 0.7531, 0.6426, 0.539], ["O", 0.6725, 0.4781, 0.3884], ["O", 0.9176, 0.8328, 0.3426], ["O", 0.2847, 0.1582, 0.8486], ["Hf", 0.3813, 0.5034, 0.5938], ["O", 0.4654, 0.8582, 0.6818], ["O", 0.4314, 0.6431, 0.8837], ["Hf", 0.1787, 0.8431, 0.9777], ["Hf", 0.4421, 0.6161, 0.0749], ["O", 0.5643, 0.7913, 0.0261]]}, "structure_after_r2scan": {"lattice_angstrom": [[11.087, -0.017, 0.094], [-0.017, 11.56, -0.191], [0.094, -0.191, 11.02]], "sites_fractional": [["O", 0.263, 0.3913, 0.8814], ["O", 0.7418, 0.289, 0.9676], ["O", 0.0871, 0.5096, 0.7319], ["Hf", 0.8338, 0.3288, 0.7979], ["O", 0.6741, 0.0736, 0.592], ["O", 0.3393, 0.8807, 0.3834], ["Hf", 0.9207, 0.982, 0.0481], ["O", 0.5553, 0.5886, 0.6429], ["O", 0.6753, 0.5791, 0.9961], ["Hf", 0.8941, 0.6606, 0.4091], ["O", 0.7276, 0.459, 0.7512], ["O", 0.1263, 0.4579, 0.3078], ["O", 0.7277, 0.087, 0.1049], ["Al", 0.5773, 0.1884, 0.5755], ["O", 0.4384, 0.4867, 0.4286], ["Hf", 0.9588, 0.1341, 0.3683], ["O", 0.9979, 0.6767, 0.5501], ["Hf", 0.8262, 0.0112, 0.7112], ["O", 0.1251, 0.7504, 0.8448], ["Hf", 0.6246, 0.0978, 0.2641], ["Hf", 0.0853, 0.8885, 0.27], ["O", 0.2518, 0.3959, 0.5863], ["Hf", 0.624, 0.3878, 0.0809], ["O", 0.1522, 0.7343, 0.2998], ["O", 0.1019, 0.0208, 0.406], ["Hf", 0.9099, 0.2895, 0.0715], ["O", 0.0833, 0.2917, 0.0094], ["O", 0.0612, 0.5578, 0.0384], ["O", 0.9014, 0.4802, 0.4326], ["O", 0.5252, 0.2273, 0.976], ["Hf", 0.137, 0.5871, 0.2054], ["O", 0.5996, 0.2731, 0.2182], ["Hf", 0.7334, 0.7851, 0.9549], ["O", 0.5335, 0.5009, 0.1986], ["Hf", 0.4614, 0.8177, 0.8856], ["O", 0.507, 0.7382, 0.4787], ["O", 0.3131, 0.9209, 0.8669], ["Hf", 0.4115, 0.3055, 0.8561], ["Al", 0.7577, 0.0001, 0.4763], ["O", 0.2276, 0.9358, 0.1649], ["Al", 0.0002, 0.3855, 0.3531], ["Hf", 0.6266, 0.7536, 0.6165], ["Hf", 0.3974, 0.0401, 0.7608], ["Hf", 0.1141, 0.0132, 0.589], ["O", 0.0426, 0.2747, 0.4537], ["Hf", 0.0897, 0.3342, 0.6216], ["O", 0.493, 0.0082, 0.1942], ["O", 0.7918, 0.8608, 0.1152], ["Hf", 0.58, 0.5471, 0.8224], ["Hf", 0.3884, 0.8748, 0.211], ["Hf", 0.8718, 0.5699, 0.0633], ["Hf", 0.341, 0.8301, 0.5487], ["O", 0.2917, 0.5549, 0.1173], ["O", 0.5276, 0.1783, 0.4194], ["O", 0.2894, 0.6588, 0.6122], ["O", 0.9435, 0.6118, 0.2295], ["O", 0.8752, 0.6906, 0.9412], ["O", 0.8863, 0.3527, 0.6232], ["O", 0.639, 0.7365, 0.8014], ["O", 0.9082, 0.4298, 0.9396], ["O", 0.7986, 0.9418, 0.886], ["O", 0.4979, 0.4456, 0.9611], ["O", 0.4818, 0.19, 0.7078], ["O", 0.9688, 0.0363, 0.213], ["O", 0.4631, 0.4235, 0.7363], ["O", 0.0293, 0.8403, 0.0948], ["Hf", 0.1016, 0.1532, 0.8684], ["O", 0.7938, 0.426, 0.142], ["O", 0.6808, 0.9379, 0.3482], ["O", 0.7221, 0.6967, 0.3048], ["O", 0.6291, 0.331, 0.5467], ["O", 0.9201, 0.1424, 0.9689], ["O", 0.0195, 0.2993, 0.7944], ["O", 0.9465, 0.2759, 0.2494], ["O", 0.7631, 0.1624, 0.7833], ["O", 0.1578, 0.8431, 0.5998], ["O", 0.3397, 0.7788, 0.041], ["O", 0.0934, 0.0067, 0.9625], ["O", 0.9112, 0.0407, 0.5351], ["O", 0.78, 0.1274, 0.374], ["O", 0.3068, 0.0024, 0.6089], ["Hf", 0.7573, 0.4618, 0.5564], ["Hf", 0.1, 0.4442, 0.903], ["O", 0.0039, 0.0264, 0.7458], ["O", 0.7579, 0.879, 0.5976], ["O", 0.5465, 0.9965, 0.8663], ["O", 0.1465, 0.1751, 0.6604], ["Hf", 0.662, 0.1195, 0.942], ["O", 0.4662, 0.7126, 0.2308], ["Hf", 0.1165, 0.6799, 0.6795], ["Hf", 0.5637, 0.6213, 0.3449], ["Hf", 0.5489, 0.3534, 0.3771], ["Al", 0.7713, 0.8357, 0.2683], ["O", 0.7558, 0.6413, 0.5389], ["O", 0.6716, 0.4756, 0.3892], ["O", 0.9113, 0.8326, 0.346], ["O", 0.2903, 0.1555, 0.8564], ["Hf", 0.3827, 0.5084, 0.6003], ["O", 0.4692, 0.8535, 0.6865], ["O", 0.4336, 0.6445, 0.8789], ["Hf", 0.1798, 0.8536, 0.9812], ["Hf", 0.444, 0.6143, 0.0707], ["O", 0.5645, 0.7964, 0.0286]]}, "run_times": ["r²SCAN and HSE06 on the channel's crystal in our DFT code (8 atoms): 8 s on 16 vCPUs (Intel Xeon).", "melt, quench and vibrations of the glass with PET-MAD, 6 runs (103 atoms): 2,058 to 2,235 s each on 4 vCPUs (AMD EPYC).", "r²SCAN relaxation of the glass in our DFT code, 6 runs (103 atoms): 117 to 565 s each on 16 vCPUs (AMD EPYC, Intel Xeon).", "levels of the glass in our DFT code, once with HSE06 and twice with dielectric-dependent PBE0, 6 runs (103 atoms): 446 to 1,844 s each on 16 vCPUs (AMD EPYC, Intel Xeon).", "melt and quench of the insulator on the channel with PET-MAD, 10 runs (283 atoms): 1,104 to 4,761 s each on 16 vCPUs (AMD EPYC, Intel Xeon).", "r²SCAN relaxation of the stack in our DFT code, 10 runs (379 atoms): 245 to 524 s each on 16 vCPUs (AMD EPYC, Intel Xeon)."]}